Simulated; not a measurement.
{"formula": "Am6TeO12", "space_group": "R-3", "property": "relaxed structure and formation energy", "method": {"name": "r²SCAN", "program": "dft", "known_error": "On compounds of Pa to Cm in our tests, with or without rVV10, it missed over 50 measured formation enthalpies by 0.07 to 0.08 eV per atom and 147 volumes by 2.2% on average."}, "notes": ["DFT took every step of the relaxation. No distortion of lower symmetry was looked for, except any that an order of spins or orbitals brings, so the crystal may be unstable against one.", "The values with spin–orbit coupling rest on a further run, with no atom moved and the spins started along c. All the others leave it out. With Pa to Cm we haven't tested the coupling's effect on the formation energy against measurement, and it can differ much between functionals and between programs.", "The hull is built from a list of measured and predicted phases of these elements, in the same method. Most of those were relaxed by a learned potential and then loosely by DFT, which in a few left the potential's cell as it was.", "In our tests the cohesive energies of Th to Cm missed by up to 1 eV per atom.", "The density takes Am's mass number as 243.", "A label such as O1 counts that element's sites, in the structure's order.", "Our list of phases has no other structure of this formula, so none was compared.", "Nearly all the compounds of Am from which the hull is built are copies of like elements' compounds, so a missing competing phase is likelier than usual.", "A partly filled 5f shell has several states in r²SCAN, and a calculation can end in one that is up to 0.1 eV per atom above the lowest, with another gap and another ranking of the magnetic orders. In our tests against measurement, r²SCAN bound trivalent americium too weakly, by about 0.8 eV for each Am atom, and tetravalent by 0.4. So it can make americium divalent where it really isn't.", "The moments on americium are the spins alone, without the orbital moment. In trivalent americium, the usual kind, the orbital moment cancels the spin, so americium may really have no moment.", "Americium has no stable isotope, so this crystal is radioactive.", "Its two gaps alone don't show whether spin–orbit coupling has inverted the bands.", "r²SCAN can choose the wrong magnetic order, or give one to a crystal that really has none."], "structure": {"cell": {"a": 10.043, "c": 9.704}, "sites": [["Am", "18f", 0.0469, 0.2562, 0.6508], ["Te", "3a", 0, 0, 0], ["O", "18f", 0.032, 0.2265, 0.4019], ["O", "18f", 0.0433, 0.1824, 0.8921]], "relaxed_in": "r²SCAN", "before_relaxation": {"source": "a guess, made by putting other elements into another crystal's structure, with its cell estimated from like compounds, by learned potentials and a fit to DFT's volumes", "space_group": "R-3", "cell": {"a": 10.044, "c": 9.606}, "sites": [["Am", "18f", 0.0432, 0.254, 0.6443], ["Te", "3a", 0, 0, 0], ["O", "18f", 0.0343, 0.2255, 0.4029], ["O", "18f", 0.0399, 0.1825, 0.8905]]}}, "values": {"formation_energy_eV_per_atom": -2.895, "energy_above_hull_meV_per_atom": 35, "cohesive_energy_eV_per_atom": 5.53, "band_gap_eV": 0.05, "gap_is_direct": true, "least_direct_gap_eV": 0.05, "density_g_per_cm3": 10.45, "volume_Å3_per_atom": 14.87, "magnetic_order": "ferromagnetic", "kind_of_order_is_decided_in_this_method": true, "net_moment_μB_per_formula_unit": 36.0, "formation_energy_with_spin_orbit_eV_per_atom": -2.937, "band_gap_with_spin_orbit_eV": 0.06, "dimensions_of_bonding": 3, "is_polar": false, "nearest_neighbours_Å": {"Te–O": 1.96, "Am–O": 2.24}, "neighbours": {"Am": "7 O at 2.24 to 2.66 Å", "Te": "6 O at 1.96 Å [TeO₆ octahedron, angles 86 to 94°]", "O1": "4 Am at 2.24 to 2.43 Å", "O2": "1 Te at 1.96 Å and 3 Am (1 at 2.45, 1 at 2.54 and 1 at 2.66 Å)"}, "shortest_distances_of_other_pairs_Å": {"Am–Am": 3.68}, "lowest_mixture_of_other_formulas": [{"formula": "AmO2", "space_group": "Fm-3m", "share_of_atoms": 0.947, "formation_energy_eV_per_atom": -3.092}, {"formula": "Te", "share_of_atoms": 0.053}], "energy_above_that_mixture_meV_per_atom": 35}, "notes_on_the_results": {"notes": ["Through its 7 O, Am shares edges with 8 Am and 1 Te, and corners with 2 Am and 1 Te. Through its 6 O, Te shares edges with 6 Am, and corners with 6 Am.", "The formation energy is relative to distorted double hcp Am (antiferromagnetic in r²SCAN, unlike the real metal), trigonal Te and O₂ molecules.", "The relaxed crystal is itself among the listed phases, one built by analogy with a form of Y₆TeO₁₂.", "The band gap is direct, at Γ. Both edges of the gap belong to the majority spin. The conduction bands are as low at a point near k = (0, 0, 0.38), to within 0.01 eV. r²SCAN puts the filled 5f levels of americium too high and the empty ones too low, so the real gap may be much wider than r²SCAN's, as it was by 1.5 to 2 eV in our tests of three dioxides. Here k is in the reciprocal axes of the conventional cell."]}, "run_times": {"relaxation_and_ground_state": ["r²SCAN single point (19 atoms, 54 k-points, spin-polarised): 85 s on 4 vCPUs (Intel Xeon).", "r²SCAN single point, 15 runs (spin-polarised): from 16 s (19 atoms, 128 k-points, light settings) to 5.5 min (76 atoms, 32 k-points, light settings) on 16 vCPUs, summing to 21 min.", "r²SCAN single point (76 atoms, 128 k-points, spin-polarised): 17 min on 32 vCPUs (Intel Xeon).", "r²SCAN relaxation, 2 runs (spin-polarised): 3.9 min (38 atoms, 50 k-points, 6 steps) and 6.8 min (19 atoms, 160 k-points, 7 steps) on 16 vCPUs (Intel Xeon).", "r²SCAN relaxation (76 atoms, 128 k-points, spin-polarised, 6 steps): 68 min on 32 vCPUs (Intel Xeon).", "r²SCAN single point with band energies, 3 runs (19 atoms, spin-polarised): from 79 s (5×5×5 k-mesh, bands at 14 k-points) to 4.5 min (8×8×8 k-mesh, bands at 40 k-points) on 16 vCPUs (Intel Xeon), summing to 9.8 min.", "r²SCAN+SOC single point with band energies, 2 runs (19 atoms, 5×5×5 k-mesh): 7.1 min (bands at 14 k-points) and 18 min (with a search for the band edges over many further k-points) on 16 vCPUs (Intel Xeon).", "Together these used 64 vCPU-hours."]}}